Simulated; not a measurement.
{"formula": "LiV3O8", "space_group": "P2_1/m", "property": "the phonon spectrum, its stability, and the vibrational entropy and zero-point energy", "method": {"name": "harmonic phonons, starting from the crystal as relaxed in r²SCAN", "program": "dft", "settings": {"functional": "r2SCAN"}, "run_in": "r²SCAN", "as_run": ["Harmonic phonons with r²SCAN, by frozen waves at 8 distinct wavevectors, interpolated by phonopy from a superlattice that is at least 7 Å across. One more wave was calculated, where the interpolation was imaginary. The LO–TO splitting is from Born charges and ε∞ found by perturbation theory with r²SCAN."], "by_quantity": ["highest phonon at Γ without LO–TO splitting: r²SCAN, harmonic"], "in_general": "Force constants come from frozen waves, after relaxing the crystal again if the functional is another, and the LO–TO splitting from Born charges. Anharmonicity is left out, so a structure that heat keeps stable can have imaginary modes. Soft modes depend strongly on the cell, and therefore on the functional. Nine in ten simple crystals' entropies lie within 6% of measured ones (76 tests; CRC Handbook; Robie and Hemingway, 1995). The DFT code gives the forces and Born charges. Our own scripts find the force constants and frequencies at the calculated wavevectors. phonopy interpolates between them, and the scripts sum over its modes."}, "caution": "Some of these results are doubtful; see the notes after them.", "values": {"has_no_imaginary_phonon_by_r²SCAN": null, "lowest_optical_phonon_at_Γ_(negative_if_imaginary)_by_r²SCAN_in_cm⁻¹": 5, "highest_phonon_at_Γ_without_the_LO_shift_by_r²SCAN_in_cm⁻¹": 1063, "lowest_phonon_among_the_waves_that_double_the_cell_(negative_if_imaginary)_by_r²SCAN_in_cm⁻¹": -13, "most_imaginary_phonon_(negative_or_0_if_there_is_none)_by_r²SCAN_in_cm⁻¹": null, "top_of_the_phonon_spectrum_by_r²SCAN_in_cm⁻¹": 1066, "mean_phonon_frequency_by_r²SCAN_in_cm⁻¹": null, "ratio_of_the_lowest_phonon_gap's_upper_edge_to_its_lower_(1_if_there_is_no_gap)_by_r²SCAN": null, "zero-point_energy_by_r²SCAN_in_meV_per_atom": null, "vibrational_entropy_at_298_K_by_r²SCAN_in_J/(K·mol_of_atoms)": null, "harmonic_heat_capacity_at_298_K_by_r²SCAN_in_J/(K·mol_of_atoms)": null}, "structure": {"cell": {"a": 6.687, "b": 3.547, "c": 11.736, "beta": 104.67}, "sites": [["Li", "2e", 0.1839, 0.25, 0.1818], ["V", "2e", 0.6964, 0.25, 0.0381], ["V", "2e", 0.7304, 0.25, 0.3069], ["V", "2e", 0.8691, 0.25, 0.5808], ["O", "2e", 0.0527, 0.25, 0.4286], ["O", "2e", 0.1809, 0.25, 0.6758], ["O", "2e", 0.3928, 0.25, 0.9589], ["O", "2e", 0.5043, 0.25, 0.22], ["O", "2e", 0.6695, 0.25, 0.4506], ["O", "2e", 0.7628, 0.25, 0.6884], ["O", "2e", 0.8224, 0.25, 0.938], ["O", "2e", 0.8738, 0.25, 0.1731]], "relaxed_in": "r²SCAN", "starting_structure": "a calculated one from the Materials Project"}, "notes_on_the_results": {"notes": ["Harmonic phonons with r²SCAN, by frozen waves at 8 distinct wavevectors, interpolated by phonopy from a superlattice that is at least 7 Å across. One more wave was calculated, where the interpolation was imaginary. The LO–TO splitting is from Born charges and ε∞ found by perturbation theory with r²SCAN.", "Stability: not settled. The lowest mode is 13i cm⁻¹ at q = (1/2, 0, 0). That is within the calculation's noise of zero. It has 96% of its kinetic energy on Li, and moves the atoms mostly along b. Li moves furthest. Here q is in the reciprocal axes of the conventional cell.", "At Γ the optical modes are at 5, 12, 67, 75, 79, 84, 103, 120, 143, 148, 152, 174, 189, 190, 198, 216, 216, 217, 223, 233, 244, 247, 250, 253, 261, 263, 269, 272, 273, 282, 286, 289, 310, 316, 319, 320, 321, 326, 337, 346, 360, 393, 394, 453, 458, 465, 485, 489, 505, 509, 526, 526, 546, 572, 599, 630, 634, 667, 723, 729, 744, 811, 834, 978, 993, 1007, 1014, 1049 and 1063 cm⁻¹. That is without the field of a longitudinal wave, with which the highest is 1065 cm⁻¹. The whole spectrum's top is 1066 cm⁻¹.", "On the zone's boundary, where a wave doubles the cell, the lowest mode at each point is 13i cm⁻¹ at q = (1/2, 0, 0), 11i cm⁻¹ at q = (1/2, 0, 1/2), 9i cm⁻¹ at q = (0, 0, 1/2), 92 cm⁻¹ at q = (1/2, 1/2, 1/2), 96 cm⁻¹ at q = (1/2, 1/2, 0), 107 cm⁻¹ at q = (0, 1/2, 0) and 107 cm⁻¹ at q = (0, 1/2, 1/2).", "The following don't count as values, since they need every mode to be real, which is in doubt. With every imaginary mode, which is 0.5% of all, taken as a real one of the same size, the sums over the zone give a mean frequency of 407 cm⁻¹, a zero-point energy of 75.7 meV per atom, and at 298 K an entropy of 18.4 and a heat capacity of 18.0 J/(K·mol of atoms). The lowest gap in the spectrum runs from 851 to 972 cm⁻¹.", "Dispersion: every mode's frequency in cm⁻¹ along three lines from Γ, in the reciprocal axes of the conventional cell, up to the wave that doubles the primitive cell. A point with * is interpolated. At ζ = 0 the modes have the field of a long wave along that line. On a superlattice under 10 Å across, a low mode with * can be off by half or more, as one was in HfVGe. A mode with * that lies below the lowest calculated one may be the interpolation's own error.", "Along (ζ, 0, 0), ζ = 0: 0 (×3), 5, 12, 67, 75, 79, 85, 103, 120, 143, 149, 152, 174, 189, 192, 199, 216, 217, 223, 228, 233, 244, 247, 250, 253, 262, 263, 269, 272, 273, 282, 286, 289, 310, 316, 319, 320, 322, 332, 337, 360, 382, 394, 421, 453, 459, 465, 485, 498, 505, 509, 526, 531, 546, 573, 616, 630, 634, 667, 723, 744, 765, 811, 834, 983, 993, 1014, 1030, 1063, 1064; ζ = 1/4*: 9i, 8, 31, 38, 39, 69, 75, 82, 98, 102, 115, 139, 141, 159, 169, 188, 193, 194, 213, 219, 221, 229, 236, 243, 245, 248, 252, 254, 266, 269, 275, 276, 279, 287, 293, 311, 312, 319, 320, 323, 327, 337, 354, 371, 390, 425, 448, 461, 465, 480, 496, 499, 505, 526, 538, 550, 580, 621, 630, 631, 667, 731, 744, 761, 805, 827, 986, 992, 1017, 1035, 1059, 1061; ζ = 1/2: 13i, 2i, 61, 63, 69, 71, 73, 86, 90, 105, 125, 137, 140, 162, 163, 177, 193, 195, 207, 214, 222, 229, 235, 240, 244, 247, 254, 254, 267, 270, 271, 279, 283, 286, 291, 310, 311, 312, 319, 320, 331, 339, 342, 360, 401, 416, 442, 465, 465, 476, 495, 497, 504, 526, 540, 555, 588, 622, 630, 631, 667, 740, 744, 759, 795, 820, 990, 990, 1020, 1046, 1049, 1058.", "Along (0, ζ, 0), ζ = 0: 0 (×3), 5, 27, 67, 75, 84, 85, 119, 120, 143, 148, 152, 174, 189, 190, 198, 216, 217, 223, 233, 234, 244, 247, 250, 258, 261, 269, 272, 273, 282, 286, 289, 308, 310, 316, 319, 321, 326, 337, 346, 350, 360, 393, 394, 453, 458, 485, 489, 504, 505, 509, 526, 546, 572, 599, 629, 634, 667, 723, 729, 744, 811, 834, 849, 978, 993, 1007, 1014, 1049, 1063; ζ = 1/12*: 42i, 19, 44, 47, 67, 78, 82, 100, 104, 122, 145, 156, 157, 168, 188, 189, 191, 198, 211, 215, 220, 230, 239, 240, 247, 252, 266, 268, 271, 274, 276, 283, 291, 293, 301, 310, 311, 316, 328, 330, 337, 346, 355, 369, 391, 392, 446, 453, 461, 473, 501, 514, 521, 521, 572, 573, 594, 607, 648, 681, 723, 734, 757, 811, 834, 850, 978, 992, 1007, 1013, 1046, 1061; ζ = 1/4*: 60, 81, 90, 101, 104, 110, 125, 136, 139, 161, 161, 174, 182, 184, 190, 203, 204, 209, 217, 223, 223, 226, 235, 239, 243, 256, 258, 263, 268, 276, 295, 317, 319, 321, 327, 340, 343, 353, 360, 365, 373, 375, 384, 393, 393, 414, 420, 429, 445, 452, 471, 481, 505, 519, 529, 543, 615, 631, 678, 710, 746, 784, 795, 817, 837, 846, 973, 988, 1004, 1007, 1030, 1044; ζ = 1/2: 107 (×2), 117 (×2), 129 (×2), 145 (×2), 164 (×2), 169 (×2), 179 (×2), 195 (×2), 205 (×2), 215 (×2), 225 (×2), 234 (×2), 246 (×2), 253 (×2), 269 (×2), 315 (×2), 347 (×2), 356 (×2), 361 (×2), 392 (×2), 408 (×2), 420 (×2), 438 (×2), 456 (×2), 460 (×2), 483 (×2), 485 (×2), 496 (×2), 628 (×2), 704 (×2), 801 (×2), 811 (×2), 838 (×2), 975 (×2), 1009 (×2), 1013 (×2).", "Along (0, 0, ζ), ζ = 0: 0 (×3), 5, 12, 67, 75, 79, 86, 103, 120, 143, 149, 152, 174, 189, 198, 212, 216, 217, 223, 233, 244, 247, 250, 253, 256, 263, 266, 269, 272, 273, 286, 289, 291, 310, 316, 319, 320, 323, 337, 346, 360, 392, 394, 423, 453, 465, 470, 485, 495, 505, 509, 526, 527, 546, 585, 603, 630, 634, 667, 723, 744, 811, 819, 842, 993, 1005, 1014, 1020, 1063, 1063; ζ = 1/4*: 7i, 12, 20, 28, 52, 61, 65, 77, 98, 102, 118, 139, 143, 152, 174, 190, 199, 209, 215, 216, 227, 231, 245, 247, 250, 253, 254, 262, 265, 267, 268, 275, 288, 291, 297, 310, 315, 318, 321, 326, 334, 348, 361, 390, 392, 423, 453, 465, 470, 487, 495, 505, 505, 526, 527, 547, 587, 601, 630, 634, 667, 724, 744, 811, 820, 842, 994, 1004, 1014, 1020, 1063, 1063; ζ = 1/2: 9i, 13, 39, 44, 46, 57, 75, 85, 101, 101, 111, 134, 143, 150, 174, 189, 199, 209, 214, 216, 226, 233, 244 (×2), 250, 253, 256, 258, 265, 265, 269, 276, 288, 294, 306, 310, 312, 317, 321, 328, 332, 352, 362, 385, 392, 423, 454, 465, 470, 489, 498, 499, 504, 526, 528, 549, 589, 598, 630, 634, 667, 724, 744, 810, 820, 842, 995, 1002, 1015, 1020, 1063, 1063."], "on_the_method": {"caveats": ["Stability: not settled.", "The following don't count as values, since they need every mode to be real, which is in doubt. With every imaginary mode, which is 0.5% of all, taken as a real one of the same size, the sums over the zone give a mean frequency of 407 cm⁻¹, a zero-point energy of 75.7 meV per atom, and at 298 K an entropy of 18.4 and a heat capacity of 18.0 J/(K·mol of atoms).", "Dispersion: every mode's frequency in cm⁻¹ along three lines from Γ, in the reciprocal axes of the conventional cell, up to the wave that doubles the primitive cell. A point with * is interpolated. At ζ = 0 the modes have the field of a long wave along that line. On a superlattice under 10 Å across, a low mode with * can be off by half or more, as one was in HfVGe. A mode with * that lies below the lowest calculated one may be the interpolation's own error."]}}, "run_times": {"this_calculation": ["r²SCAN single point, 230 runs: from 10 s (24 atoms, 96 k-points) to 9.0 min (192 atoms, 16 k-points) on 16 vCPUs, summing to 4.6 h.", "r²SCAN DFPT permittivity and Born charges with their ground state (24 atoms, 60 k-points, further k-points of its own for the field's response): 28 s on 16 vCPUs (AMD EPYC).", "phonopy, phonon spectrum and thermal properties from given force constants (24 atoms): 8 s on 4 vCPUs (AMD EPYC).", "phonopy, phonon dispersion from given force constants (24 atoms): 2 s on 4 vCPUs (AMD EPYC).", "Together these used 74 vCPU-hours."]}}